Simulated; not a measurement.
{"formula": "AlPO4", "space_group": "P2_1", "property": "refractive index and optical absorption", "method": {"name": "r²SCAN by independent particles, moved to HSE06's gap, without excitons, local fields, phonons or spin–orbit coupling", "program": "dft", "known_error": "In our tests on 54 crystals with direct gaps over 1.2 eV, it missed the refractive index measured below the gap by 3% on average, while Abbe numbers were about a quarter too high, and absorption near the edge was often only half the measured."}, "notes": ["The onsets share the error of HSE06's gap. In our tests on 19 crystals other than halides to which it gave over 6 eV, HSE06 missed the measured gap, mostly an edge of absorption, by 0.65 eV on average, and was usually too narrow.", "The remaining notes are on the crystal's structure and ground state.", "A real form can lie above another if it is made at high pressure or temperature. DFT can also misrank two forms, as r²SCAN puts rutile above anatase, and hcp Co above bcc.", "The gap in r²SCAN is typically 20 to 30% too narrow, by our tests."], "caution": "The crystal's structure or ground state is in some doubt; see the notes after the results.", "structure": {"cell": {"a": 4.982, "b": 8.299, "c": 5.09, "beta": 119.03}, "sites": [["Al", "2a", 0.0743, 0, 0.3319], ["P", "2a", 0.2536, 0.6258, 0.3234], ["O", "2a", 0.0687, 0.5162, 0.418], ["O", "2a", 0.1501, 0.7994, 0.308], ["O", "2a", 0.203, 0.5718, 1.0158], ["O", "2a", 0.4049, 0.1149, 0.4502]], "relaxed_in": "r²SCAN", "starting_structure": "a calculated one from the Materials Project"}, "values": {"refractive_index_at_long_wavelengths": 1.44, "electronic_permittivity": 2.09, "refractive_index_at_589_nm": 1.45, "birefringence_at_long_wavelengths": 0.004, "birefringence_at_589_nm": 0.004, "abbe_number": 89, "onset_of_direct_absorption_at_1_per_μm_eV": 9.07, "onset_above_band_gap_eV": 1.63, "onset_of_direct_absorption_at_10_per_μm_eV": 9.57, "direct_absorption_at_589_nm_per_μm": 0, "efficiency_of_an_ideal_solar_cell_0.5_μm_thick_by_direct_absorption_percent": 0.0}, "measured": ["Measured on AlPO4 (P3221): electronic permittivity 2.32 (in the basal plane, optical value quoted from Weber's handbook).", "Measured on AlPO4 (berlinite): refractive index 1.529 (at 589 nm, single tabulated index).", "Measured on AlPO4 (berlinite, P3121): refractive index 1.524 (at 589 nm)."], "ground_state": {"method": "r²SCAN", "program": "dft", "energy_above_hull_meV_per_atom": 10, "magnetic_order": "none"}, "notes_on_the_results": {"notes": ["Every transition is moved up by 1.15 eV, which makes the least direct gap 7.44 eV, as in HSE06. That is also its band gap, to within 0.02 eV.", "The transition across r²SCAN's least direct gap, at Γ, is forbidden or nearly so: its Kane energy 2|p|²/m is under 0.01 eV. The first transition at that point whose mean Kane energy is 1 eV or more lies 1.87 eV higher.", "Direct absorption that is under 1 per μm, but can still matter in a thick piece, begins at the least direct gap of 7.44 eV.", "The polarisations' onsets lie close together: their spread, from where one reaches 1 per μm to where all do, is 0.05 eV.", "Up to 14 eV, the mean ε₂, smoothed, has a peak of 2.6 at 11.9 eV.", "The remaining notes are on the crystal's structure and ground state.", "The crystal lies 10 meV per atom above another structure of this formula, a measured one (COD 9010367) in space group P3_121."]}, "run_times": {"this_property": ["HSE06 single point with band energies (12 atoms, 32 k-points, bands at 1 k-point): 12 s on 16 vCPUs (AMD EPYC).", "r²SCAN single point with independent-particle optics, 2 runs (12 atoms, 108 k-points): 22 s (1 k-point for the optics, 27 empty bands) and 4.0 min (42 empty bands) on 4 vCPUs (AMD EPYC).", "Together these used 20 vCPU-minutes."]}}